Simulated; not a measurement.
{"series": "exchange with a surface group, as the reaction changes (crystal: Ge; face: (001)-2×1; cover of the other sites: Cl; at a surface Ge atom)", "what_changes": "the reaction", "about": "These values are gathered from the members' own records, and the series may have further members that aren't given here. A pair of members is compared in the methods that have both. The methods disagree on it if two put it in opposite orders, each by more than any stated margin, and it's otherwise too close to tell if one is within that margin. Signs are counted likewise. A percentage is null where the mean size is within the margin. Agreement between methods doesn't show that they're right.", "quantities": [{"quantity": "the barrier from the lowest earlier minimum on the surface to the saddle, in eV", "methods_and_checks": [{"for": ["AsH₃(g) + Cl* → AsH₂* + HCl(g)", "BH₃(g) + Cl* → BH₂* + HCl(g)", "GeH₄(g) + Cl* → GeH₃* + HCl(g)", "Ge₂H₆(g) + Cl* → GeH₃* + GeH₃Cl(g)", "SiH₄(g) + Cl* → SiH₃* + HCl(g)", "Si₂H₆(g) + Cl* → SiH₃* + SiH₃Cl(g)"], "about": "Plane-wave PAW DFT on slabs in the DFT code, with no zero-point terms. A learned potential proposed the structures, r²SCAN+rVV10 converged them, and any other method is a single point on those. This sort of step hasn't been checked against measurements. Where 17 of our saddles' energies from the gas were set against experiments, mostly for small molecules on silicon and metals, r²SCAN+rVV10 was off by 0.38 eV on average (70% of their mean size), and too low in 16. On the same structures the error was 0.30 eV (55%) in rev-vdW-DF2, 0.28 eV (51%) in RPBE. RPBE has no dispersion term, so can put a state that dispersion binds, as it does a large adsorbed molecule, far too high. The methods' agreement is therefore also counted without it."}, {"for": ["GeH₄(g) + Cl* → H* + GeH₃Cl(g)", "H₂(g) + Cl* → H* + HCl(g)", "P(SiH₃)₃(g) + Cl* → P(SiH₃)₂* + SiH₃Cl(g)", "PH₃(g) + Cl* → PH₂* + HCl(g)", "SiH₂Cl₂(g) + Cl* → H* + SiHCl₃(g)", "SiH₄(g) + Cl* → H* + SiH₃Cl(g)"], "about": "Plane-wave PAW DFT on slabs in the DFT code, with no zero-point terms. A learned potential proposed the structures, r²SCAN+rVV10 converged them, and any other method is a single point on those. This sort of step hasn't been checked against measurements. Where 17 of our saddles' energies from the gas were set against experiments, mostly for small molecules on silicon and metals, r²SCAN+rVV10 was off by 0.38 eV on average (70% of their mean size), and too low in 16. On the same structures the error was 0.30 eV (55%) in rev-vdW-DF2, 0.28 eV (51%) in RPBE. RPBE has no dispersion term, so can put a state that dispersion binds, as it does a large adsorbed molecule, far too high. The methods' agreement is therefore also counted without it. A value “on a cluster” is a hybrid's on the slab, corrected to the named method on a cluster that is cut from it, and so isn't independent of that hybrid's."}], "members": [{"member": "AsH₃(g) + Cl* → AsH₂* + HCl(g)", "note": "Only a later part of the step has a saddle."}, {"member": "BH₃(g) + Cl* → BH₂* + HCl(g)", "note": "No path was found."}, {"member": "GeH₄(g) + Cl* → GeH₃* + HCl(g)", "r²SCAN+rVV10": 1.37, "HSE06-D3(BJ)": 1.38, "rev-vdW-DF2": 1.26, "RPBE": 1.86, "ωB97M-V": 1.52}, {"member": "GeH₄(g) + Cl* → H* + GeH₃Cl(g)", "r²SCAN+rVV10": 1.24, "CCSD(T) on a cluster": 1.36, "HSE06-D3(BJ)": 1.22, "rev-vdW-DF2": 1.13, "RPBE": 1.67, "ωB97M-V": 1.27}, {"member": "Ge₂H₆(g) + Cl* → GeH₃* + GeH₃Cl(g)", "note": "Only a later part of the step has a saddle."}, {"member": "H₂(g) + Cl* → H* + HCl(g)", "r²SCAN+rVV10": 1.69, "CCSD(T) on a cluster": 1.87, "HSE06-D3(BJ)": 1.72, "rev-vdW-DF2": 1.63, "RPBE": 2.05, "ωB97M-V": 1.77}, {"member": "P(SiH₃)₃(g) + Cl* → P(SiH₃)₂* + SiH₃Cl(g)", "note": "Its own record lists a doubt.", "r²SCAN+rVV10": 0.64, "CCSD(T) on a cluster": 0.55, "HSE06-D3(BJ)": 0.49, "rev-vdW-DF2": 0.67, "RPBE": 1.64, "ωB97M-V": 0.57}, {"member": "PH₃(g) + Cl* → PH₂* + HCl(g)", "r²SCAN+rVV10": 0.45, "CCSD(T) on a cluster": 0.63, "HSE06-D3(BJ)": 0.44, "rev-vdW-DF2": 0.48, "RPBE": 0.8, "ωB97M-V": 0.68}, {"member": "SiH₂Cl₂(g) + Cl* → H* + SiHCl₃(g)", "r²SCAN+rVV10": 1.33, "CCSD(T) on a cluster": 1.5, "HSE06-D3(BJ)": 1.31, "rev-vdW-DF2": 1.25, "RPBE": 1.89, "ωB97M-V": 1.42}, {"member": "SiH₄(g) + Cl* → H* + SiH₃Cl(g)", "r²SCAN+rVV10": 1.23, "CCSD(T) on a cluster": 1.36, "HSE06-D3(BJ)": 1.2, "rev-vdW-DF2": 1.15, "RPBE": 1.56, "ωB97M-V": 1.28}, {"member": "SiH₄(g) + Cl* → SiH₃* + HCl(g)", "r²SCAN+rVV10": 1.46, "HSE06-D3(BJ)": 1.48, "rev-vdW-DF2": 1.36, "RPBE": 1.82, "ωB97M-V": 1.66}, {"member": "Si₂H₆(g) + Cl* → SiH₃* + SiH₃Cl(g)", "r²SCAN+rVV10": 1.89, "HSE06-D3(BJ)": 1.92, "rev-vdW-DF2": 1.82, "RPBE": 2.63, "ωB97M-V": 2.02}], "agreement": {"margin": 0.03, "all methods but RPBE and CCSD(T) on a cluster": {"on_each_member's_sign": {"agree": 9, "disagree": 0}, "on_each_pair's_order": {"agree": 33, "disagree": 1, "too_close_to_tell": 2}}, "all methods": {"on_each_member's_sign": {"agree": 9, "disagree": 0}, "on_each_pair's_order": {"agree": 29, "disagree": 4, "too_close_to_tell": 3}}, "HSE06-D3(BJ) against r²SCAN+rVV10": {"on_each_member's_sign": {"agree": 9, "disagree": 0}, "on_each_pair's_order": {"agree": 35, "disagree": 0, "too_close_to_tell": 1}, "mean_difference": -0.0156, "mean_absolute_difference_as_percent_of_the_mean_size": 2.8, "mean_absolute_difference_in_changes_between_members_as_percent_of_their_mean_size": 10.6}, "rev-vdW-DF2 against r²SCAN+rVV10": {"on_each_member's_sign": {"agree": 9, "disagree": 0}, "on_each_pair's_order": {"agree": 34, "disagree": 0, "too_close_to_tell": 2}, "mean_difference": -0.0611, "mean_absolute_difference_as_percent_of_the_mean_size": 5.9, "mean_absolute_difference_in_changes_between_members_as_percent_of_their_mean_size": 11.3}, "ωB97M-V against r²SCAN+rVV10": {"on_each_member's_sign": {"agree": 9, "disagree": 0}, "on_each_pair's_order": {"agree": 34, "disagree": 1, "too_close_to_tell": 1}, "mean_difference": 0.0989, "mean_absolute_difference_as_percent_of_the_mean_size": 9.1, "mean_absolute_difference_in_changes_between_members_as_percent_of_their_mean_size": 20.6}, "RPBE against r²SCAN+rVV10": {"on_each_member's_sign": {"agree": 9, "disagree": 0}, "on_each_pair's_order": {"agree": 30, "disagree": 3, "too_close_to_tell": 3}, "mean_difference": 0.513, "mean_absolute_difference_as_percent_of_the_mean_size": 40.9, "mean_absolute_difference_in_changes_between_members_as_percent_of_their_mean_size": 46.1}, "CCSD(T) on a cluster against r²SCAN+rVV10": {"on_each_member's_sign": {"agree": 6, "disagree": 0}, "on_each_pair's_order": {"agree": 13, "disagree": 1, "too_close_to_tell": 1}, "mean_difference": 0.115, "mean_absolute_difference_as_percent_of_the_mean_size": 13.2, "mean_absolute_difference_in_changes_between_members_as_percent_of_their_mean_size": 19.0}}}, {"quantity": "the largest rise on the whole way from the reactants to the products, any desorption included, in eV", "methods_and_checks": [{"for": ["AsH₃(g) + Cl* → AsH₂* + HCl(g)", "BH₃(g) + Cl* → BH₂* + HCl(g)", "GeH₄(g) + Cl* → GeH₃* + HCl(g)", "Ge₂H₆(g) + Cl* → GeH₃* + GeH₃Cl(g)", "SiH₄(g) + Cl* → SiH₃* + HCl(g)", "Si₂H₆(g) + Cl* → SiH₃* + SiH₃Cl(g)"], "about": "Plane-wave PAW DFT on slabs in the DFT code, with no zero-point terms. A learned potential proposed the structures, r²SCAN+rVV10 converged them, and any other method is a single point on those. This sort of step hasn't been checked against measurements. Where 17 of our saddles' energies from the gas were set against experiments, mostly for small molecules on silicon and metals, r²SCAN+rVV10 was off by 0.38 eV on average (70% of their mean size), and too low in 16. On the same structures the error was 0.30 eV (55%) in rev-vdW-DF2, 0.28 eV (51%) in RPBE. RPBE has no dispersion term, so can put a state that dispersion binds, as it does a large adsorbed molecule, far too high. The methods' agreement is therefore also counted without it."}, {"for": ["GeH₄(g) + Cl* → H* + GeH₃Cl(g)", "H₂(g) + Cl* → H* + HCl(g)", "P(SiH₃)₃(g) + Cl* → P(SiH₃)₂* + SiH₃Cl(g)", "PH₃(g) + Cl* → PH₂* + HCl(g)", "SiH₂Cl₂(g) + Cl* → H* + SiHCl₃(g)", "SiH₄(g) + Cl* → H* + SiH₃Cl(g)"], "about": "Plane-wave PAW DFT on slabs in the DFT code, with no zero-point terms. A learned potential proposed the structures, r²SCAN+rVV10 converged them, and any other method is a single point on those. This sort of step hasn't been checked against measurements. Where 17 of our saddles' energies from the gas were set against experiments, mostly for small molecules on silicon and metals, r²SCAN+rVV10 was off by 0.38 eV on average (70% of their mean size), and too low in 16. On the same structures the error was 0.30 eV (55%) in rev-vdW-DF2, 0.28 eV (51%) in RPBE. RPBE has no dispersion term, so can put a state that dispersion binds, as it does a large adsorbed molecule, far too high. The methods' agreement is therefore also counted without it. A value “on a cluster” is a hybrid's on the slab, corrected to the named method on a cluster that is cut from it, and so isn't independent of that hybrid's."}], "members": [{"member": "AsH₃(g) + Cl* → AsH₂* + HCl(g)", "note": "Only a later part of the step has a saddle."}, {"member": "BH₃(g) + Cl* → BH₂* + HCl(g)", "note": "No path was found."}, {"member": "GeH₄(g) + Cl* → GeH₃* + HCl(g)", "r²SCAN+rVV10": 1.37, "HSE06-D3(BJ)": 1.38, "rev-vdW-DF2": 1.26, "RPBE": 2.06, "ωB97M-V": 1.52}, {"member": "GeH₄(g) + Cl* → H* + GeH₃Cl(g)", "r²SCAN+rVV10": 1.24, "CCSD(T) on a cluster": 1.36, "HSE06-D3(BJ)": 1.22, "rev-vdW-DF2": 1.13, "RPBE": 1.87, "ωB97M-V": 1.27}, {"member": "Ge₂H₆(g) + Cl* → GeH₃* + GeH₃Cl(g)", "note": "Only a later part of the step has a saddle."}, {"member": "H₂(g) + Cl* → H* + HCl(g)", "r²SCAN+rVV10": 1.69, "CCSD(T) on a cluster": 1.87, "HSE06-D3(BJ)": 1.72, "rev-vdW-DF2": 1.63, "RPBE": 2.05, "ωB97M-V": 1.77}, {"member": "P(SiH₃)₃(g) + Cl* → P(SiH₃)₂* + SiH₃Cl(g)", "note": "Its own record lists a doubt.", "r²SCAN+rVV10": 0.64, "CCSD(T) on a cluster": 0.55, "HSE06-D3(BJ)": 0.49, "rev-vdW-DF2": 0.67, "RPBE": 2.4, "ωB97M-V": 0.57}, {"member": "PH₃(g) + Cl* → PH₂* + HCl(g)", "r²SCAN+rVV10": 0.45, "CCSD(T) on a cluster": 0.63, "HSE06-D3(BJ)": 0.44, "rev-vdW-DF2": 0.48, "RPBE": 1.24, "ωB97M-V": 0.68}, {"member": "SiH₂Cl₂(g) + Cl* → H* + SiHCl₃(g)", "r²SCAN+rVV10": 1.33, "CCSD(T) on a cluster": 1.5, "HSE06-D3(BJ)": 1.31, "rev-vdW-DF2": 1.25, "RPBE": 2.13, "ωB97M-V": 1.42}, {"member": "SiH₄(g) + Cl* → H* + SiH₃Cl(g)", "r²SCAN+rVV10": 1.23, "CCSD(T) on a cluster": 1.36, "HSE06-D3(BJ)": 1.2, "rev-vdW-DF2": 1.15, "RPBE": 1.88, "ωB97M-V": 1.28}, {"member": "SiH₄(g) + Cl* → SiH₃* + HCl(g)", "r²SCAN+rVV10": 1.46, "HSE06-D3(BJ)": 1.48, "rev-vdW-DF2": 1.36, "RPBE": 2.15, "ωB97M-V": 1.66}, {"member": "Si₂H₆(g) + Cl* → SiH₃* + SiH₃Cl(g)", "r²SCAN+rVV10": 1.89, "HSE06-D3(BJ)": 1.92, "rev-vdW-DF2": 1.82, "RPBE": 2.79, "ωB97M-V": 2.02}], "agreement": {"margin": 0.03, "all methods but RPBE and CCSD(T) on a cluster": {"on_each_member's_sign": {"agree": 9, "disagree": 0}, "on_each_pair's_order": {"agree": 33, "disagree": 1, "too_close_to_tell": 2}}, "all methods": {"on_each_member's_sign": {"agree": 9, "disagree": 0}, "on_each_pair's_order": {"agree": 23, "disagree": 10, "too_close_to_tell": 3}}, "HSE06-D3(BJ) against r²SCAN+rVV10": {"on_each_member's_sign": {"agree": 9, "disagree": 0}, "on_each_pair's_order": {"agree": 35, "disagree": 0, "too_close_to_tell": 1}, "mean_difference": -0.0156, "mean_absolute_difference_as_percent_of_the_mean_size": 2.8, "mean_absolute_difference_in_changes_between_members_as_percent_of_their_mean_size": 10.6}, "rev-vdW-DF2 against r²SCAN+rVV10": {"on_each_member's_sign": {"agree": 9, "disagree": 0}, "on_each_pair's_order": {"agree": 34, "disagree": 0, "too_close_to_tell": 2}, "mean_difference": -0.0611, "mean_absolute_difference_as_percent_of_the_mean_size": 5.9, "mean_absolute_difference_in_changes_between_members_as_percent_of_their_mean_size": 11.3}, "ωB97M-V against r²SCAN+rVV10": {"on_each_member's_sign": {"agree": 9, "disagree": 0}, "on_each_pair's_order": {"agree": 34, "disagree": 1, "too_close_to_tell": 1}, "mean_difference": 0.0989, "mean_absolute_difference_as_percent_of_the_mean_size": 9.1, "mean_absolute_difference_in_changes_between_members_as_percent_of_their_mean_size": 20.6}, "RPBE against r²SCAN+rVV10": {"on_each_member's_sign": {"agree": 9, "disagree": 0}, "on_each_pair's_order": {"agree": 24, "disagree": 9, "too_close_to_tell": 3}, "mean_difference": 0.808, "mean_absolute_difference_as_percent_of_the_mean_size": 64.3, "mean_absolute_difference_in_changes_between_members_as_percent_of_their_mean_size": 71.7}, "CCSD(T) on a cluster against r²SCAN+rVV10": {"on_each_member's_sign": {"agree": 6, "disagree": 0}, "on_each_pair's_order": {"agree": 13, "disagree": 1, "too_close_to_tell": 1}, "mean_difference": 0.115, "mean_absolute_difference_as_percent_of_the_mean_size": 13.2, "mean_absolute_difference_in_changes_between_members_as_percent_of_their_mean_size": 19.0}}}, {"quantity": "the saddle's energy from the gas, in eV", "methods_and_checks": [{"for": ["AsH₃(g) + Cl* → AsH₂* + HCl(g)", "BH₃(g) + Cl* → BH₂* + HCl(g)", "GeH₄(g) + Cl* → GeH₃* + HCl(g)", "Ge₂H₆(g) + Cl* → GeH₃* + GeH₃Cl(g)", "SiH₄(g) + Cl* → SiH₃* + HCl(g)", "Si₂H₆(g) + Cl* → SiH₃* + SiH₃Cl(g)"], "about": "Plane-wave PAW DFT on slabs in the DFT code, with no zero-point terms. A learned potential proposed the structures, r²SCAN+rVV10 converged them, and any other method is a single point on those. This sort of step hasn't been checked against measurements. Where 17 of our saddles' energies from the gas were set against experiments, mostly for small molecules on silicon and metals, r²SCAN+rVV10 was off by 0.38 eV on average (70% of their mean size), and too low in 16. On the same structures the error was 0.30 eV (55%) in rev-vdW-DF2, 0.28 eV (51%) in RPBE. RPBE has no dispersion term, so can put a state that dispersion binds, as it does a large adsorbed molecule, far too high. The methods' agreement is therefore also counted without it."}, {"for": ["GeH₄(g) + Cl* → H* + GeH₃Cl(g)", "H₂(g) + Cl* → H* + HCl(g)", "P(SiH₃)₃(g) + Cl* → P(SiH₃)₂* + SiH₃Cl(g)", "PH₃(g) + Cl* → PH₂* + HCl(g)", "SiH₂Cl₂(g) + Cl* → H* + SiHCl₃(g)", "SiH₄(g) + Cl* → H* + SiH₃Cl(g)"], "about": "Plane-wave PAW DFT on slabs in the DFT code, with no zero-point terms. A learned potential proposed the structures, r²SCAN+rVV10 converged them, and any other method is a single point on those. This sort of step hasn't been checked against measurements. Where 17 of our saddles' energies from the gas were set against experiments, mostly for small molecules on silicon and metals, r²SCAN+rVV10 was off by 0.38 eV on average (70% of their mean size), and too low in 16. On the same structures the error was 0.30 eV (55%) in rev-vdW-DF2, 0.28 eV (51%) in RPBE. RPBE has no dispersion term, so can put a state that dispersion binds, as it does a large adsorbed molecule, far too high. The methods' agreement is therefore also counted without it. A value “on a cluster” is a hybrid's on the slab, corrected to the named method on a cluster that is cut from it, and so isn't independent of that hybrid's."}], "members": [{"member": "AsH₃(g) + Cl* → AsH₂* + HCl(g)", "note": "Only a later part of the step has a saddle."}, {"member": "BH₃(g) + Cl* → BH₂* + HCl(g)", "note": "No path was found."}, {"member": "GeH₄(g) + Cl* → GeH₃* + HCl(g)", "r²SCAN+rVV10": 1.25, "HSE06-D3(BJ)": 1.2, "rev-vdW-DF2": 1.15, "RPBE": 2.06, "ωB97M-V": 1.36}, {"member": "GeH₄(g) + Cl* → H* + GeH₃Cl(g)", "r²SCAN+rVV10": 1.12, "CCSD(T) on a cluster": 1.21, "HSE06-D3(BJ)": 1.03, "rev-vdW-DF2": 1.02, "RPBE": 1.87, "ωB97M-V": 1.11}, {"member": "Ge₂H₆(g) + Cl* → GeH₃* + GeH₃Cl(g)", "note": "Only a later part of the step has a saddle."}, {"member": "H₂(g) + Cl* → H* + HCl(g)", "r²SCAN+rVV10": 1.66, "CCSD(T) on a cluster": 1.83, "HSE06-D3(BJ)": 1.67, "rev-vdW-DF2": 1.59, "RPBE": 2.06, "ωB97M-V": 1.73}, {"member": "P(SiH₃)₃(g) + Cl* → P(SiH₃)₂* + SiH₃Cl(g)", "note": "Its own record lists a doubt.", "r²SCAN+rVV10": 0.28, "CCSD(T) on a cluster": 0.07, "HSE06-D3(BJ)": -0.03, "rev-vdW-DF2": 0.32, "RPBE": 2.4, "ωB97M-V": 0.06}, {"member": "PH₃(g) + Cl* → PH₂* + HCl(g)", "r²SCAN+rVV10": 0.32, "CCSD(T) on a cluster": 0.46, "HSE06-D3(BJ)": 0.25, "rev-vdW-DF2": 0.36, "RPBE": 1.24, "ωB97M-V": 0.48}, {"member": "SiH₂Cl₂(g) + Cl* → H* + SiHCl₃(g)", "r²SCAN+rVV10": 1.09, "CCSD(T) on a cluster": 1.22, "HSE06-D3(BJ)": 0.99, "rev-vdW-DF2": 1.03, "RPBE": 2.13, "ωB97M-V": 1.14}, {"member": "SiH₄(g) + Cl* → H* + SiH₃Cl(g)", "r²SCAN+rVV10": 1.11, "CCSD(T) on a cluster": 1.2, "HSE06-D3(BJ)": 1.03, "rev-vdW-DF2": 1.05, "RPBE": 1.88, "ωB97M-V": 1.11}, {"member": "SiH₄(g) + Cl* → SiH₃* + HCl(g)", "r²SCAN+rVV10": 1.35, "HSE06-D3(BJ)": 1.31, "rev-vdW-DF2": 1.26, "RPBE": 2.15, "ωB97M-V": 1.48}, {"member": "Si₂H₆(g) + Cl* → SiH₃* + SiH₃Cl(g)", "r²SCAN+rVV10": 1.67, "HSE06-D3(BJ)": 1.62, "rev-vdW-DF2": 1.61, "RPBE": 2.79, "ωB97M-V": 1.75}], "agreement": {"margin": 0.03, "all methods but RPBE and CCSD(T) on a cluster": {"on_each_member's_sign": {"agree": 8, "disagree": 0, "too_close_to_tell": 1}, "on_each_pair's_order": {"agree": 32, "disagree": 0, "too_close_to_tell": 4}}, "all methods": {"on_each_member's_sign": {"agree": 8, "disagree": 0, "too_close_to_tell": 1}, "on_each_pair's_order": {"agree": 20, "disagree": 13, "too_close_to_tell": 3}}, "HSE06-D3(BJ) against r²SCAN+rVV10": {"on_each_member's_sign": {"agree": 8, "disagree": 0, "too_close_to_tell": 1}, "on_each_pair's_order": {"agree": 32, "disagree": 0, "too_close_to_tell": 4}, "mean_difference": -0.0867, "mean_absolute_difference_as_percent_of_the_mean_size": 8.1, "mean_absolute_difference_in_changes_between_members_as_percent_of_their_mean_size": 15.3}, "rev-vdW-DF2 against r²SCAN+rVV10": {"on_each_member's_sign": {"agree": 9, "disagree": 0}, "on_each_pair's_order": {"agree": 32, "disagree": 0, "too_close_to_tell": 4}, "mean_difference": -0.0511, "mean_absolute_difference_as_percent_of_the_mean_size": 6.3, "mean_absolute_difference_in_changes_between_members_as_percent_of_their_mean_size": 10.3}, "ωB97M-V against r²SCAN+rVV10": {"on_each_member's_sign": {"agree": 9, "disagree": 0}, "on_each_pair's_order": {"agree": 32, "disagree": 0, "too_close_to_tell": 4}, "mean_difference": 0.0411, "mean_absolute_difference_as_percent_of_the_mean_size": 8.4, "mean_absolute_difference_in_changes_between_members_as_percent_of_their_mean_size": 21.4}, "RPBE against r²SCAN+rVV10": {"on_each_member's_sign": {"agree": 9, "disagree": 0}, "on_each_pair's_order": {"agree": 20, "disagree": 10, "too_close_to_tell": 6}, "mean_difference": 0.97, "mean_absolute_difference_as_percent_of_the_mean_size": 88.6, "mean_absolute_difference_in_changes_between_members_as_percent_of_their_mean_size": 84.5}, "CCSD(T) on a cluster against r²SCAN+rVV10": {"on_each_member's_sign": {"agree": 6, "disagree": 0}, "on_each_pair's_order": {"agree": 12, "disagree": 0, "too_close_to_tell": 3}, "mean_difference": 0.0683, "mean_absolute_difference_as_percent_of_the_mean_size": 14.9, "mean_absolute_difference_in_changes_between_members_as_percent_of_their_mean_size": 22.4}}}, {"quantity": "the adsorption energy, in eV", "methods_and_checks": [{"for": ["AsH₃(g) + Cl* → AsH₂* + HCl(g)", "BH₃(g) + Cl* → BH₂* + HCl(g)", "GeH₄(g) + Cl* → GeH₃* + HCl(g)", "Ge₂H₆(g) + Cl* → GeH₃* + GeH₃Cl(g)", "SiH₄(g) + Cl* → SiH₃* + HCl(g)", "Si₂H₆(g) + Cl* → SiH₃* + SiH₃Cl(g)"], "about": "Plane-wave PAW DFT on slabs in the DFT code, with no zero-point terms. A learned potential proposed the structures, r²SCAN+rVV10 converged them, and any other method is a single point on those. This sort of step hasn't been checked against measurements. Where 17 of our saddles' energies from the gas were set against experiments, mostly for small molecules on silicon and metals, r²SCAN+rVV10 was off by 0.38 eV on average (70% of their mean size), and too low in 16. On the same structures the error was 0.30 eV (55%) in rev-vdW-DF2, 0.28 eV (51%) in RPBE. RPBE has no dispersion term, so can put a state that dispersion binds, as it does a large adsorbed molecule, far too high. The methods' agreement is therefore also counted without it."}, {"for": ["GeH₄(g) + Cl* → H* + GeH₃Cl(g)", "H₂(g) + Cl* → H* + HCl(g)", "P(SiH₃)₃(g) + Cl* → P(SiH₃)₂* + SiH₃Cl(g)", "PH₃(g) + Cl* → PH₂* + HCl(g)", "SiH₂Cl₂(g) + Cl* → H* + SiHCl₃(g)", "SiH₄(g) + Cl* → H* + SiH₃Cl(g)"], "about": "Plane-wave PAW DFT on slabs in the DFT code, with no zero-point terms. A learned potential proposed the structures, r²SCAN+rVV10 converged them, and any other method is a single point on those. This sort of step hasn't been checked against measurements. Where 17 of our saddles' energies from the gas were set against experiments, mostly for small molecules on silicon and metals, r²SCAN+rVV10 was off by 0.38 eV on average (70% of their mean size), and too low in 16. On the same structures the error was 0.30 eV (55%) in rev-vdW-DF2, 0.28 eV (51%) in RPBE. RPBE has no dispersion term, so can put a state that dispersion binds, as it does a large adsorbed molecule, far too high. The methods' agreement is therefore also counted without it. A value “on a cluster” is a hybrid's on the slab, corrected to the named method on a cluster that is cut from it, and so isn't independent of that hybrid's."}], "members": [{"member": "AsH₃(g) + Cl* → AsH₂* + HCl(g)", "note": "Its own record lists a doubt. Its path starts with one bond already parted, for which no saddle was located.", "r²SCAN+rVV10": -0.14, "HSE06-D3(BJ)": -0.2, "rev-vdW-DF2": -0.13, "RPBE": 0.11, "ωB97M-V": -0.16}, {"member": "BH₃(g) + Cl* → BH₂* + HCl(g)", "r²SCAN+rVV10": -0.5, "HSE06-D3(BJ)": -0.49, "rev-vdW-DF2": -0.45, "RPBE": 0.19, "ωB97M-V": -0.47}, {"member": "GeH₄(g) + Cl* → GeH₃* + HCl(g)", "r²SCAN+rVV10": -0.12, "HSE06-D3(BJ)": -0.18, "rev-vdW-DF2": -0.11, "RPBE": 0.2, "ωB97M-V": -0.16}, {"member": "GeH₄(g) + Cl* → H* + GeH₃Cl(g)", "r²SCAN+rVV10": -0.12, "CCSD(T) on a cluster": -0.15, "HSE06-D3(BJ)": -0.18, "rev-vdW-DF2": -0.11, "RPBE": 0.2, "ωB97M-V": -0.16}, {"member": "Ge₂H₆(g) + Cl* → GeH₃* + GeH₃Cl(g)", "note": "Its own record lists a doubt. Its path starts with one bond already parted, for which no saddle was located.", "r²SCAN+rVV10": -0.24, "HSE06-D3(BJ)": -0.32, "rev-vdW-DF2": -0.22, "RPBE": 0.15, "ωB97M-V": -0.28}, {"member": "H₂(g) + Cl* → H* + HCl(g)", "r²SCAN+rVV10": -0.03, "CCSD(T) on a cluster": -0.04, "HSE06-D3(BJ)": -0.05, "rev-vdW-DF2": -0.03, "RPBE": 0.02, "ωB97M-V": -0.04}, {"member": "P(SiH₃)₃(g) + Cl* → P(SiH₃)₂* + SiH₃Cl(g)", "note": "Its own record lists a doubt.", "r²SCAN+rVV10": -0.36, "CCSD(T) on a cluster": -0.48, "HSE06-D3(BJ)": -0.52, "rev-vdW-DF2": -0.35, "RPBE": 0.76, "ωB97M-V": -0.51}, {"member": "PH₃(g) + Cl* → PH₂* + HCl(g)", "r²SCAN+rVV10": -0.14, "CCSD(T) on a cluster": -0.17, "HSE06-D3(BJ)": -0.19, "rev-vdW-DF2": -0.12, "RPBE": 0.44, "ωB97M-V": -0.19}, {"member": "SiH₂Cl₂(g) + Cl* → H* + SiHCl₃(g)", "r²SCAN+rVV10": -0.24, "CCSD(T) on a cluster": -0.28, "HSE06-D3(BJ)": -0.32, "rev-vdW-DF2": -0.21, "RPBE": 0.24, "ωB97M-V": -0.29}, {"member": "SiH₄(g) + Cl* → H* + SiH₃Cl(g)", "r²SCAN+rVV10": -0.12, "CCSD(T) on a cluster": -0.16, "HSE06-D3(BJ)": -0.17, "rev-vdW-DF2": -0.1, "RPBE": 0.32, "ωB97M-V": -0.17}, {"member": "SiH₄(g) + Cl* → SiH₃* + HCl(g)", "r²SCAN+rVV10": -0.12, "HSE06-D3(BJ)": -0.17, "rev-vdW-DF2": -0.1, "RPBE": 0.33, "ωB97M-V": -0.17}, {"member": "Si₂H₆(g) + Cl* → SiH₃* + SiH₃Cl(g)", "r²SCAN+rVV10": -0.23, "HSE06-D3(BJ)": -0.3, "rev-vdW-DF2": -0.21, "RPBE": 0.16, "ωB97M-V": -0.27}], "agreement": {"margin": 0.03, "all methods but RPBE and CCSD(T) on a cluster": {"on_each_member's_sign": {"agree": 11, "disagree": 0, "too_close_to_tell": 1}, "on_each_pair's_order": {"agree": 47, "disagree": 1, "too_close_to_tell": 18}}, "all methods": {"on_each_member's_sign": {"agree": 0, "disagree": 11, "too_close_to_tell": 1}, "on_each_pair's_order": {"agree": 17, "disagree": 28, "too_close_to_tell": 21}}, "HSE06-D3(BJ) against r²SCAN+rVV10": {"on_each_member's_sign": {"agree": 11, "disagree": 0, "too_close_to_tell": 1}, "on_each_pair's_order": {"agree": 47, "disagree": 0, "too_close_to_tell": 19}, "mean_difference": -0.0608, "mean_absolute_difference_as_percent_of_the_mean_size": 31.8, "mean_absolute_difference_in_changes_between_members_as_percent_of_their_mean_size": 30.2}, "rev-vdW-DF2 against r²SCAN+rVV10": {"on_each_member's_sign": {"agree": 11, "disagree": 0, "too_close_to_tell": 1}, "on_each_pair's_order": {"agree": 48, "disagree": 0, "too_close_to_tell": 18}, "mean_difference": 0.0183, "mean_absolute_difference_as_percent_of_the_mean_size": 9.3, "mean_absolute_difference_in_changes_between_members_as_percent_of_their_mean_size": 9.7}, "ωB97M-V against r²SCAN+rVV10": {"on_each_member's_sign": {"agree": 11, "disagree": 0, "too_close_to_tell": 1}, "on_each_pair's_order": {"agree": 47, "disagree": 1, "too_close_to_tell": 18}, "mean_difference": -0.0425, "mean_absolute_difference_as_percent_of_the_mean_size": 24.2, "mean_absolute_difference_in_changes_between_members_as_percent_of_their_mean_size": 28.9}, "RPBE against r²SCAN+rVV10": {"on_each_member's_sign": {"agree": 0, "disagree": 11, "too_close_to_tell": 1}, "on_each_pair's_order": {"agree": 18, "disagree": 27, "too_close_to_tell": 21}, "mean_difference": 0.457, "mean_absolute_difference_as_percent_of_the_mean_size": 232.2, "mean_absolute_difference_in_changes_between_members_as_percent_of_their_mean_size": 204.2}, "CCSD(T) on a cluster against r²SCAN+rVV10": {"on_each_member's_sign": {"agree": 5, "disagree": 0, "too_close_to_tell": 1}, "on_each_pair's_order": {"agree": 12, "disagree": 0, "too_close_to_tell": 3}, "mean_difference": -0.045, "mean_absolute_difference_as_percent_of_the_mean_size": 26.7, "mean_absolute_difference_in_changes_between_members_as_percent_of_their_mean_size": 29.1}}}, {"quantity": "the reaction energy, in eV", "methods_and_checks": [{"for": ["AsH₃(g) + Cl* → AsH₂* + HCl(g)", "BH₃(g) + Cl* → BH₂* + HCl(g)", "GeH₄(g) + Cl* → GeH₃* + HCl(g)", "Ge₂H₆(g) + Cl* → GeH₃* + GeH₃Cl(g)", "SiH₄(g) + Cl* → SiH₃* + HCl(g)", "Si₂H₆(g) + Cl* → SiH₃* + SiH₃Cl(g)"], "about": "Plane-wave PAW DFT on slabs in the DFT code, with no zero-point terms. A learned potential proposed the structures, r²SCAN+rVV10 converged them, and any other method is a single point on those. This sort of step hasn't been checked against measurements. Where 17 of our saddles' energies from the gas were set against experiments, mostly for small molecules on silicon and metals, r²SCAN+rVV10 was off by 0.38 eV on average (70% of their mean size), and too low in 16. On the same structures the error was 0.30 eV (55%) in rev-vdW-DF2, 0.28 eV (51%) in RPBE. RPBE has no dispersion term, so can put a state that dispersion binds, as it does a large adsorbed molecule, far too high. The methods' agreement is therefore also counted without it."}, {"for": ["GeH₄(g) + Cl* → H* + GeH₃Cl(g)", "H₂(g) + Cl* → H* + HCl(g)", "P(SiH₃)₃(g) + Cl* → P(SiH₃)₂* + SiH₃Cl(g)", "PH₃(g) + Cl* → PH₂* + HCl(g)", "SiH₂Cl₂(g) + Cl* → H* + SiHCl₃(g)", "SiH₄(g) + Cl* → H* + SiH₃Cl(g)"], "about": "Plane-wave PAW DFT on slabs in the DFT code, with no zero-point terms. A learned potential proposed the structures, r²SCAN+rVV10 converged them, and any other method is a single point on those. This sort of step hasn't been checked against measurements. Where 17 of our saddles' energies from the gas were set against experiments, mostly for small molecules on silicon and metals, r²SCAN+rVV10 was off by 0.38 eV on average (70% of their mean size), and too low in 16. On the same structures the error was 0.30 eV (55%) in rev-vdW-DF2, 0.28 eV (51%) in RPBE. RPBE has no dispersion term, so can put a state that dispersion binds, as it does a large adsorbed molecule, far too high. The methods' agreement is therefore also counted without it. A value “on a cluster” is a hybrid's on the slab, corrected to the named method on a cluster that is cut from it, and so isn't independent of that hybrid's."}], "members": [{"member": "AsH₃(g) + Cl* → AsH₂* + HCl(g)", "note": "Its own record lists a doubt.", "r²SCAN+rVV10": -0.07, "HSE06-D3(BJ)": -0.22, "rev-vdW-DF2": -0.09, "RPBE": 0.04, "ωB97M-V": -0.13}, {"member": "BH₃(g) + Cl* → BH₂* + HCl(g)", "r²SCAN+rVV10": 0.24, "HSE06-D3(BJ)": 0.22, "rev-vdW-DF2": 0.1, "RPBE": 0.16, "ωB97M-V": 0.37}, {"member": "GeH₄(g) + Cl* → GeH₃* + HCl(g)", "r²SCAN+rVV10": 0.02, "HSE06-D3(BJ)": -0.12, "rev-vdW-DF2": 0.0, "RPBE": 0.14, "ωB97M-V": -0.06}, {"member": "GeH₄(g) + Cl* → H* + GeH₃Cl(g)", "r²SCAN+rVV10": 0.02, "CCSD(T) on a cluster": -0.03, "HSE06-D3(BJ)": 0.05, "rev-vdW-DF2": 0.06, "RPBE": -0.11, "ωB97M-V": -0.03}, {"member": "Ge₂H₆(g) + Cl* → GeH₃* + GeH₃Cl(g)", "note": "Its own record lists a doubt.", "r²SCAN+rVV10": -0.35, "HSE06-D3(BJ)": -0.44, "rev-vdW-DF2": -0.35, "RPBE": -0.19, "ωB97M-V": -0.45}, {"member": "H₂(g) + Cl* → H* + HCl(g)", "r²SCAN+rVV10": 0.55, "CCSD(T) on a cluster": 0.43, "HSE06-D3(BJ)": 0.52, "rev-vdW-DF2": 0.58, "RPBE": 0.34, "ωB97M-V": 0.45}, {"member": "P(SiH₃)₃(g) + Cl* → P(SiH₃)₂* + SiH₃Cl(g)", "note": "Its own record lists a doubt.", "r²SCAN+rVV10": -0.56, "CCSD(T) on a cluster": -0.83, "HSE06-D3(BJ)": -0.73, "rev-vdW-DF2": -0.52, "RPBE": 0.43, "ωB97M-V": -0.76}, {"member": "PH₃(g) + Cl* → PH₂* + HCl(g)", "r²SCAN+rVV10": 0.13, "CCSD(T) on a cluster": 0.03, "HSE06-D3(BJ)": 0.03, "rev-vdW-DF2": 0.12, "RPBE": 0.23, "ωB97M-V": 0.09}, {"member": "SiH₂Cl₂(g) + Cl* → H* + SiHCl₃(g)", "r²SCAN+rVV10": -0.32, "CCSD(T) on a cluster": -0.36, "HSE06-D3(BJ)": -0.26, "rev-vdW-DF2": -0.25, "RPBE": -0.37, "ωB97M-V": -0.35}, {"member": "SiH₄(g) + Cl* → H* + SiH₃Cl(g)", "r²SCAN+rVV10": -0.24, "CCSD(T) on a cluster": -0.31, "HSE06-D3(BJ)": -0.2, "rev-vdW-DF2": -0.17, "RPBE": -0.33, "ωB97M-V": -0.29}, {"member": "SiH₄(g) + Cl* → SiH₃* + HCl(g)", "r²SCAN+rVV10": 0.16, "HSE06-D3(BJ)": 0.03, "rev-vdW-DF2": 0.15, "RPBE": 0.27, "ωB97M-V": 0.1}, {"member": "Si₂H₆(g) + Cl* → SiH₃* + SiH₃Cl(g)", "r²SCAN+rVV10": -0.75, "HSE06-D3(BJ)": -0.8, "rev-vdW-DF2": -0.71, "RPBE": -0.53, "ωB97M-V": -0.88}], "agreement": {"margin": 0.03, "all methods but RPBE and CCSD(T) on a cluster": {"on_each_member's_sign": {"agree": 8, "disagree": 0, "too_close_to_tell": 4}, "on_each_pair's_order": {"agree": 58, "disagree": 1, "too_close_to_tell": 7}}, "all methods": {"on_each_member's_sign": {"agree": 6, "disagree": 4, "too_close_to_tell": 2}, "on_each_pair's_order": {"agree": 45, "disagree": 16, "too_close_to_tell": 5}}, "HSE06-D3(BJ) against r²SCAN+rVV10": {"on_each_member's_sign": {"agree": 8, "disagree": 0, "too_close_to_tell": 4}, "on_each_pair's_order": {"agree": 60, "disagree": 0, "too_close_to_tell": 6}, "mean_difference": -0.0625, "mean_absolute_difference_as_percent_of_the_mean_size": 29.6, "mean_absolute_difference_in_changes_between_members_as_percent_of_their_mean_size": 22.1}, "rev-vdW-DF2 against r²SCAN+rVV10": {"on_each_member's_sign": {"agree": 10, "disagree": 0, "too_close_to_tell": 2}, "on_each_pair's_order": {"agree": 61, "disagree": 1, "too_close_to_tell": 4}, "mean_difference": 0.0075, "mean_absolute_difference_as_percent_of_the_mean_size": 14.4, "mean_absolute_difference_in_changes_between_members_as_percent_of_their_mean_size": 14.1}, "ωB97M-V against r²SCAN+rVV10": {"on_each_member's_sign": {"agree": 10, "disagree": 0, "too_close_to_tell": 2}, "on_each_pair's_order": {"agree": 63, "disagree": 0, "too_close_to_tell": 3}, "mean_difference": -0.0642, "mean_absolute_difference_as_percent_of_the_mean_size": 30.2, "mean_absolute_difference_in_changes_between_members_as_percent_of_their_mean_size": 18.8}, "RPBE against r²SCAN+rVV10": {"on_each_member's_sign": {"agree": 8, "disagree": 2, "too_close_to_tell": 2}, "on_each_pair's_order": {"agree": 48, "disagree": 14, "too_close_to_tell": 4}, "mean_difference": 0.104, "mean_absolute_difference_as_percent_of_the_mean_size": 69.5, "mean_absolute_difference_in_changes_between_members_as_percent_of_their_mean_size": 69.5}, "CCSD(T) on a cluster against r²SCAN+rVV10": {"on_each_member's_sign": {"agree": 4, "disagree": 0, "too_close_to_tell": 2}, "on_each_pair's_order": {"agree": 15, "disagree": 0}, "mean_difference": -0.108, "mean_absolute_difference_as_percent_of_the_mean_size": 35.7, "mean_absolute_difference_in_changes_between_members_as_percent_of_their_mean_size": 19.4}}}]}